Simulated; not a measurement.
{"formula": "BaBiO(AsO4)", "space_group": "C2/m", "property": "elastic stiffness", "method": {"name": "r²SCAN, from the stresses under strains of about 1% with the atoms relaxed, at 0 K", "program": "dft", "known_error": "In our tests of r²SCAN on semiconductors and insulators without moments, the bulk modulus was typically 6% from the measured one (167 crystals), and the shear modulus 4%, mostly too high (57)."}, "notes": ["The constants are the independent ones, in Voigt's notation, with x along a and y in the plane of a and b.", "The values leave out spin–orbit coupling.", "The remaining notes are on the crystal's structure and ground state.", "With spin–orbit coupling a gap in r²SCAN is usually too narrow, so it needn't be nearer the real one than the gap without."], "values": {"bulk_modulus_GPa": null, "shear_modulus_GPa": null, "young_modulus_GPa": null, "poisson_ratio": null, "elastically_stable": false, "elastic_constants_GPa": {"C11": 128, "C12": 79.5, "C13": 35.7, "C22": 105, "C23": 19.8, "C33": 79.5, "C44": -35.0, "C55": 37.0, "C66": 34.8, "C15": -4.2, "C25": 12.7, "C35": -15.5, "C46": 7.0}, "density_g_per_cm3": 6.54}, "structure": {"cell": {"a": 13.568, "b": 5.627, "c": 7.219, "beta": 112.6}, "sites": [["Ba", "4i", 0.176, 0, 0.147], ["Bi", "4i", 0.4878, 0, 0.7561], ["As", "4i", 0.1565, 0, 0.6517], ["O", "4g", 0, 0.2715, 0], ["O", "4i", 0.0814, 0, 0.4063], ["O", "4i", 0.2891, 0, 0.69], ["O", "8j", 0.1394, 0.2451, 0.7758]], "relaxed_in": "r²SCAN", "starting_structure": "a calculated one from the Open Quantum Materials Database"}, "ground_state": {"method": "r²SCAN", "program": "dft", "energy_above_hull_meV_per_atom": 30, "magnetic_order": "none"}, "notes_on_the_results": {"notes": ["The crystal is mechanically unstable, and has no moduli: a strain in the proportions ε₄ = 1, ε₆ = −0.1 lowers its energy.", "The remaining notes are on the crystal's structure and ground state.", "Another structure of this formula, one built by analogy with a form of CaBiAsO₅, in space group P-1, lies 29 meV per atom below the crystal.", "Without spin–orbit coupling, a wide gap in r²SCAN of an oxide of Bi is typically within about 10% of the measured edge of absorption."]}, "run_times": {"this_property": ["r²SCAN relaxation in a fixed cell for the elastic constants, 9 runs (16 atoms, 100 k-points): from 10 s (5 steps) to 62 s (7 steps) on 16 vCPUs, summing to 3.7 min."]}}